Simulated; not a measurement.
{"formula": "BaMnO3", "space_group": "R-3m", "property": "electric field gradients and quadrupole couplings", "method": {"name": "r²SCAN+U (U = 1.7 eV on Mn)", "program": "dft", "known_error": "In our tests on 74 crystals, none a known magnet or with a U, 83 quadrupole couplings lay typically 10% from the measured ones, but small ones can be far off, and in four salts with nearly degenerate d orbitals Fe's Mössbauer splittings were mostly 1.6 to 3 times too large."}, "notes": ["The gradients are for atoms at rest. Vzz is the tensor's principal value of largest size. A coupling is the size of eQVzz/h, for the isotope's tabulated quadrupole moment Q (Stone, IAEA, INDC(NDS)-0833, 2021). A site's number counts its element's sites in the structure's order.", "The gradients are those of the magnetic state, whose order, uneven filling of the orbitals or slight distortion can give a site a gradient or an asymmetry that the structure's symmetry forbids. Where it makes a site's atoms differ, the largest is given. An NQR line leaves out the hyperfine field of that order, which would split it.", "The remaining notes are on the crystal's structure and ground state.", "A crystal with this formula and space group has been made, but this one began from another, predicted structure, and needn't have the same arrangement of atoms.", "In our tests on oxides, the gap in r²SCAN with a U missed measured ones by 0.5 eV on average, and was about as often too wide as too narrow.", "r²SCAN+U can choose the wrong magnetic order, or give one to a crystal that really has none."], "structure": {"cell": {"a": 5.689, "c": 35.466}, "sites": [["Ba", "3a", 0, 0, 0], ["Ba", "6c", 0, 0, 0.1337], ["Ba", "6c", 0, 0, 0.2654], ["Mn", "3b", 0, 0, 0.5], ["Mn", "6c", 0, 0, 0.3614], ["Mn", "6c", 0, 0, 0.4312], ["O", "9e", 0.5, 0, 0], ["O", "18h", 0.1464, 0.8536, 0.6028], ["O", "18h", 0.1489, 0.8511, 0.466]], "relaxed_in": "r²SCAN+U (U = 1.7 eV on Mn)", "starting_structure": "a calculated one from the Materials Project"}, "values": {"sites": {"Ba1": {"Vzz_1e21_V_per_m2": 8.46, "asymmetry": 0.0, "isotope": "137Ba", "quadrupole_coupling_size_MHz": 48.2, "highest_NQR_line_MHz": 24.1}, "Ba2": {"Vzz_1e21_V_per_m2": 11.6, "asymmetry": 0.0, "isotope": "137Ba", "quadrupole_coupling_size_MHz": 66.2, "highest_NQR_line_MHz": 33.1}, "Ba3": {"Vzz_1e21_V_per_m2": 4.78, "asymmetry": 0.0, "isotope": "137Ba", "quadrupole_coupling_size_MHz": 27.3, "highest_NQR_line_MHz": 13.6}, "Mn1": {"Vzz_1e21_V_per_m2": -1.87, "asymmetry": 0.0, "Vzz_axis": "along c", "isotope": "55Mn", "quadrupole_coupling_size_MHz": 14.9, "highest_NQR_line_MHz": 4.48}, "Mn2": {"Vzz_1e21_V_per_m2": -0.32, "asymmetry": 0.0, "Vzz_axis": "along c", "isotope": "55Mn", "quadrupole_coupling_size_MHz": 2.51, "highest_NQR_line_MHz": 0.754}, "Mn3": {"Vzz_1e21_V_per_m2": -2.06, "asymmetry": 0.0, "Vzz_axis": "along c", "isotope": "55Mn", "quadrupole_coupling_size_MHz": 16.4, "highest_NQR_line_MHz": 4.93}, "O1": {"Vzz_1e21_V_per_m2": 10.3, "asymmetry": 0.04, "isotope": "17O", "quadrupole_coupling_size_MHz": 6.37, "highest_NQR_line_MHz": 1.91}, "O2": {"Vzz_1e21_V_per_m2": -8.51, "asymmetry": 0.26, "isotope": "17O", "quadrupole_coupling_size_MHz": 5.27, "highest_NQR_line_MHz": 1.56}, "O3": {"Vzz_1e21_V_per_m2": -6.66, "asymmetry": 0.07, "isotope": "17O", "quadrupole_coupling_size_MHz": 4.13, "highest_NQR_line_MHz": 1.24}}}, "ground_state": {"method": "r²SCAN+U", "program": "dft", "energy_above_hull_meV_per_atom": 0, "magnetic_order": "antiferromagnetic"}, "notes_on_the_results": {"notes": ["By Löwdin's projections, Mn1's d orbitals hold 5.06 electrons, and dxy + dx²−y² − (dxz + dyz)/2 − dz² is −0.01, with z along the axis of Vzz; Mn2's d orbitals hold 5.02 electrons, and dxy + dx²−y² − (dxz + dyz)/2 − dz² is −0.02, with z along the axis of Vzz; Mn3's d orbitals hold 5.06 electrons, and dxy + dx²−y² − (dxz + dyz)/2 − dz² is 0.00, with z along the axis of Vzz. These counts move charge from anions to cations, so they compare only between sites with like neighbours, and to about 0.03 electron. A positive imbalance makes Vzz more positive, but uneven p orbitals, which aren't counted, often outweigh it."]}, "run_times": {"this_property": ["r²SCAN+U single point with electric field gradients (50 atoms, 100 k-points, spin-polarised): 85 s on 16 vCPUs (Intel Xeon).", "r²SCAN+U single point (50 atoms, 100 k-points, spin-polarised): 2.0 min on 16 vCPUs (Intel Xeon).", "Together these used 55 vCPU-minutes."]}}